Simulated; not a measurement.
{"formula": "CsRb3In2I6", "space_group": "C2/m", "property": "Bader charges", "method": {"name": "r²SCAN+rVV10, with Bader's analysis of the density", "program": "our DFT code", "known_error": "In our tests on over 100 crystals, our DFT code's and VASP's mean charges of an element differed by 0.01 e in the median, and by about 0.3 e at most, in perchlorates, where our DFT code's match a calculation with all the electrons."}, "notes": ["Sites are numbered by element in the order of the structure's list, and are given only where an element's atoms differ by 0.05 e or more.", "A Bader charge is not an oxidation state: in a salt it's usually smaller, and in an alloy it also counts how the atoms share the space.", "Our own script averages the atoms' charges, and gives any maximum of the density on a bond between two like atoms of a non-metal or metalloid to those atoms.", "The values leave out spin–orbit coupling.", "The remaining notes are on the crystal's structure and ground state.", "The gap of a halide in r²SCAN+rVV10 is typically 25 to 35% too narrow, by our tests.", "With spin–orbit coupling a gap in r²SCAN+rVV10 is usually too narrow, so it needn't be nearer the real one than the gap without."], "structure": {"cell": {"a": 22.354, "b": 5.115, "c": 10.274, "beta": 103.78}, "sites": [["Cs", "2a", 0, 0, 0], ["Rb", "2c", 0, 0, 0.5], ["Rb", "4i", 0.3359, 0, 0.1692], ["In", "4i", 0.3297, 0, 0.6628], ["I", "4i", 0.1719, 0, 0.0958], ["I", "4i", 0.1703, 0, 0.5753], ["I", "4i", 0.4951, 0, 0.7357]], "relaxed_in": "r²SCAN+rVV10", "starting_structure": "a calculated one from the Alexandria database"}, "values": {"mean_charges_e": {"Cs": 0.8, "Rb": 0.82, "In": 0.65, "I": -0.76}, "charges_of_unlike_sites_e": {"I1": -0.76, "I2": -0.73, "I3": -0.78}, "mean_basin_volumes_Å3": {"Cs": 40.1, "Rb": 30.8, "In": 34.9, "I": 60.0}}, "ground_state": {"method": "r²SCAN+rVV10", "program": "our DFT code", "energy_above_hull_meV_per_atom": 46, "magnetic_order": "none"}, "run_times": {"this_property": ["Our DFT code, r²SCAN+rVV10 single point with Bader charges (12 atoms, 80 k-points): 24 s on 16 vCPUs (Intel Xeon)."]}}